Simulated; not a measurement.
{"material": "amorphous SiO₂/largely crystalline HfO₂ with an oxide layer of 50% Hg and 50% Lu", "family": "dipole layers between amorphous silica and largely crystalline hafnia", "design": {"dopant": "Lu", "codopant": "Hg", "share": 50}, "added_cations_1e14_per_cm2": {"Hg": 3.63, "Lu": 3.63}, "method": "Learned potentials made this structure. NEP89 quenched the two films, and PET-MAD relaxed them, and then, with every mass set to 25 u, melted the middle of the stack at 5000 K, held it at 3200 K for 4.5 ps, cooled it to 1400 K in 9 ps and then to 100 K, and relaxed it. r²SCAN at 500 eV (PAW, Γ point, dipole correction) then relaxed it for up to 12 steps, towards 0.12 eV/Å. Atoms tagged 0 stayed where the potentials put them, and those tagged 2 moved as one body. The undoped stacks' and crystalline oxides' values were calculated beforehand in the DFT code, with the same PAW files. A threshold shift is the vacuum step of a blank, which is the same stack with a layer of HfO₂, less this stack's.", "check_against_measurements": "This method missed its check: for six elements, differences between mean shifts were 0.32 V off, where 0.25 was allowed and predicting no change gives 0.44. That supports a large change's direction, and not its size. The other quantities are unchecked. No measured shift was compared for Hg. No measured shift was compared for Lu.", "limits": "There is no silicon channel, gate metal or fixed charge, and the layer was put at the interface by hand. The potentials have no explicit long-range electrostatics. PET-MAD's energies favour large dipoles more than r²SCAN's do, so it probably exaggerates differences between layers. The slab's free faces can set its gap. The melt's height is fixed by an assumed volume for each oxide, which the added thickness mostly repeats.", "note": "This is one small glass. Its step scatters from glass to glass by 0.6 to 1.2 V, depending on the layer, so only the mean of many is a prediction. A state's shares are as the DFT code divides it among the atoms, and another division would give other shares.", "zero_of_the_shifts": "The blank only adds HfO₂ to HfO₂, which should shift nothing, yet its vacuum step lies 0.26 ± 0.05 V from that of the stack with no layer, for an unknown cause. So the zero of these shifts is unsure by about that much, and those from the blank were mostly more negative than the measured ones.", "r2SCAN": {"vacuum_step_hafnia_less_silica_eV": -1.415, "slab_gap_eV": 0.243, "highest_filled_state_shares": {"O": 0.84, "Si": 0.0, "Hf": 0.03, "Lu": 0.09, "Hg": 0.05}, "lowest_empty_state_shares": {"O": 0.55, "Si": 0.0, "Hf": 0.02, "Lu": 0.02, "Hg": 0.42}, "threshold_shift_V": -0.203, "largest_force_left_eV_per_angstrom": 0.099, "dopants": {"Hg": {"effective_coordination_number": 2.21, "oxygen_bond_angstrom": 2.048, "share_of_its_oxygens_on_Si": 0.56, "share_of_its_oxygens_on_Hf": 0.44}, "Lu": {"effective_coordination_number": 5.44, "oxygen_bond_angstrom": 2.191, "share_of_its_oxygens_on_Si": 0.22, "share_of_its_oxygens_on_Hf": 0.83}}, "Si_O_Si_bridges": 42, "oxygens_on_one_Si": 12, "O_O_bonds": 0}, "structure_from_the_learned_potentials": {"cell_angstrom": [10.5, 10.5, 29.0], "elements": "O O O O Si O Si O O O O O Si O O Si Si Si O Si Si O O O Si O Si O O Si O O O Si O O O O O Si Si O O Si O O O O O Si Si O O O O O O Si Si O Si O O O Si Si O O Si O O Si O O Hf Hf O O O O O O O O O Hf Hf O Hf O Hf Hf Hf Hf O O Hf O Hf O O O O O O O O Hf Hf O Hf Hf Hf O O O Hf O O O O O O Hf O Hf O O O O O O Hf Hf O O O Hf O O O O Hf Hf Lu O O O O O O Lu Hg Hg O O O O Lu Hg Hg Lu", "tags": "101100001101111010111001000011101101111100010001011101000000111001010010112112121122211212111222212212111212222211222221211211111212212111122212111111111111111111", "positions_angstrom": [[2.616, 7.84, 9.997], [8.443, 6.073, 7.757], [2.728, 8.567, 16.359], [8.631, 3.635, 14.147], [9.724, 2.888, 8.239], [2.887, 0.908, 7.943], [4.263, 3.494, 6.911], [10.034, 6.24, 5.748], [0.583, 9.34, 10.108], [3.567, 10.408, 13.986], [4.219, 4.968, 6.244], [9.613, 6.48, 10.248], [3.512, 1.802, 9.19], [4.631, 6.509, 10.756], [4.03, 8.026, 12.898], [7.697, 0.242, 5.768], [3.861, 9.622, 12.638], [8.454, 5.959, 6.124], [6.989, 1.561, 11.015], [4.708, 6.652, 12.4], [4.343, 4.271, 14.336], [3.634, 6.554, 8.106], [2.22, 6.694, 5.942], [9.39, 0.971, 11.951], [1.938, 1.7, 6.857], [7.77, 4.581, 5.534], [6.352, 8.117, 6.028], [4.83, 7.526, 5.884], [7.556, 4.762, 9.733], [5.92, 0.416, 10.576], [8.857, 3.406, 11.617], [3.028, 2.708, 6.155], [8.907, 8.797, 8.887], [8.893, 5.464, 9.181], [8.655, 2.882, 7.051], [9.156, 1.932, 9.438], [6.216, 6.574, 12.939], [7.61, 2.53, 16.306], [2.677, 2.098, 10.511], [8.583, 1.955, 10.962], [7.491, 9.409, 8.411], [9.236, 10.458, 5.325], [0.541, 7.594, 7.842], [1.677, 8.589, 11.03], [6.641, 9.567, 5.296], [3.904, 3.24, 8.503], [10.012, 4.357, 8.873], [6.754, 9.757, 9.809], [6.643, 8.289, 7.611], [3.322, 6.408, 9.717], [9.699, 3.872, 12.948], [2.477, 9.742, 11.792], [7.672, 0.173, 7.403], [0.851, 7.575, 12.006], [0.144, 10.117, 7.61], [0.609, 8.67, 5.441], [5.844, 3.1, 6.74], [0.024, 8.908, 8.69], [0.727, 7.261, 6.242], [7.322, 1.73, 5.216], [9.916, 6.791, 11.831], [4.256, 1.813, 16.165], [2.464, 5.192, 10.289], [1.306, 0.767, 5.685], [0.179, 10.134, 5.979], [7.479, 3.82, 15.322], [0.671, 2.4, 7.658], [9.924, 5.475, 12.724], [3.73, 6.478, 6.508], [7.495, 7.1, 5.482], [4.88, 1.014, 9.538], [7.357, 3.101, 6.123], [3.968, 5.309, 13.051], [5.083, 1.811, 20.134], [7.485, 7.114, 23.356], [1.1, 3.546, 19.68], [2.52, 3.635, 18.087], [8.632, 1.864, 23.783], [10.442, 3.733, 17.869], [8.959, 3.615, 21.971], [7.792, 7.008, 18.332], [2.479, 0.208, 18.04], [3.382, 5.36, 23.781], [0.985, 3.611, 21.778], [0.946, 8.863, 23.736], [1.468, 4.224, 16.443], [1.18, 0.126, 19.591], [8.634, 8.862, 23.784], [6.407, 3.501, 19.673], [6.233, 3.616, 21.771], [2.927, 1.574, 14.844], [3.629, 8.997, 18.007], [1.196, 6.9, 19.665], [7.485, 3.614, 23.357], [3.388, 8.867, 23.78], [6.192, 8.865, 23.725], [4.824, 8.866, 22.25], [10.311, 8.84, 20.149], [10.076, 8.864, 22.261], [3.387, 1.864, 23.78], [8.012, 4.219, 18.801], [3.704, 3.614, 21.963], [10.262, 0.098, 18.208], [2.269, 8.641, 19.474], [9.541, 8.577, 16.309], [3.708, 7.115, 21.971], [10.344, 7.168, 18.161], [4.824, 1.866, 22.25], [7.488, 0.113, 23.357], [0.943, 1.866, 23.738], [10.076, 1.865, 22.263], [2.238, 3.613, 23.36], [6.426, 0.076, 19.563], [8.71, 7.69, 12.419], [8.957, 7.117, 21.965], [6.187, 5.365, 23.728], [2.238, 7.114, 23.361], [6.234, 7.113, 21.769], [0.986, 7.117, 21.777], [5.358, 5.42, 20.105], [3.707, 0.117, 21.964], [5.091, 3.71, 18.203], [7.522, 1.802, 19.672], [2.242, 0.114, 23.362], [0.695, 3.295, 12.915], [6.248, 7.306, 19.628], [5.087, 10.47, 18.03], [3.37, 4.654, 15.565], [5.026, 8.898, 20.118], [0.94, 5.368, 23.729], [2.264, 1.88, 19.939], [8.63, 5.367, 23.78], [4.821, 5.364, 22.252], [3.835, 5.308, 18.493], [6.192, 1.867, 23.724], [2.555, 5.339, 20.052], [10.39, 5.323, 20.143], [9.026, 5.486, 17.643], [4.768, 7.135, 18.181], [8.96, 0.114, 21.971], [0.986, 0.113, 21.781], [6.235, 0.113, 21.771], [9.046, 8.889, 18.47], [10.072, 5.367, 22.256], [2.398, 3.7, 11.755], [7.761, 10.435, 17.944], [5.15, 10.248, 11.848], [7.561, 8.907, 19.944], [5.928, 4.005, 14.64], [1.352, 2.407, 15.643], [10.273, 1.965, 20.075], [3.802, 1.844, 18.374], [8.939, 9.604, 12.16], [7.04, 5.511, 11.477], [2.118, 6.185, 17.695], [0.121, 5.58, 15.939], [3.659, 2.946, 13.564], [7.834, 5.174, 16.117], [0.919, 7.532, 16.307], [6.066, 0.711, 15.717], [7.978, 9.56, 15.406], [8.942, 1.884, 18.126]]}, "structure_after_r2SCAN": {"cell_angstrom": [10.5, 10.5, 29.0], "elements": "O O O O Si O Si O O O O O Si O O Si Si Si O Si Si O O O Si O Si O O Si O O O Si O O O O O Si Si O O Si O O O O O Si Si O O O O O O Si Si O Si O O O Si Si O O Si O O Si O O Hf Hf O O O O O O O O O Hf Hf O Hf O Hf Hf Hf Hf O O Hf O Hf O O O O O O O O Hf Hf O Hf Hf Hf O O O Hf O O O O O O Hf O Hf O O O O O O Hf Hf O O O Hf O O O O Hf Hf Lu O O O O O O Lu Hg Hg O O O O Lu Hg Hg Lu", "tags": "101100001101111010111001000011101101111100010001011101000000111001010010112112121122211212111222212212111212222211222221211211111212212111122212111111111111111111", "positions_angstrom": [[2.675, 7.912, 9.972], [8.443, 6.073, 7.757], [2.961, 8.583, 16.308], [8.762, 3.658, 14.1], [9.724, 2.888, 8.239], [2.887, 0.908, 7.943], [4.263, 3.494, 6.911], [10.034, 6.24, 5.748], [0.583, 9.361, 10.109], [3.633, 10.377, 13.977], [4.219, 4.968, 6.244], [9.668, 6.506, 10.214], [3.528, 1.799, 9.18], [4.682, 6.56, 10.723], [3.991, 8.034, 12.849], [7.697, 0.242, 5.768], [3.887, 9.635, 12.597], [8.454, 5.959, 6.124], [7.021, 1.585, 11.056], [4.756, 6.707, 12.359], [4.517, 4.298, 14.265], [3.634, 6.554, 8.106], [2.22, 6.694, 5.942], [9.448, 1.079, 11.963], [1.938, 1.7, 6.857], [7.77, 4.581, 5.534], [6.352, 8.117, 6.028], [4.83, 7.526, 5.884], [7.57, 4.81, 9.758], [5.954, 0.446, 10.575], [8.927, 3.479, 11.575], [3.028, 2.708, 6.155], [8.907, 8.798, 8.902], [8.912, 5.48, 9.172], [8.655, 2.882, 7.051], [9.146, 1.935, 9.434], [6.256, 6.723, 12.923], [7.813, 2.584, 16.236], [2.704, 2.099, 10.51], [8.601, 2.027, 10.954], [7.491, 9.409, 8.411], [9.236, 10.458, 5.325], [0.541, 7.594, 7.842], [1.72, 8.64, 11.001], [6.641, 9.567, 5.296], [3.904, 3.24, 8.503], [10.012, 4.357, 8.873], [6.786, 9.785, 9.819], [6.643, 8.289, 7.611], [3.357, 6.462, 9.706], [9.786, 3.955, 12.886], [2.5, 9.808, 11.767], [7.672, 0.173, 7.403], [0.909, 7.611, 11.975], [0.144, 10.117, 7.61], [0.609, 8.67, 5.441], [5.844, 3.1, 6.74], [0.024, 8.908, 8.69], [0.727, 7.261, 6.242], [7.322, 1.73, 5.216], [9.968, 6.847, 11.778], [4.555, 1.76, 16.068], [2.493, 5.265, 10.298], [1.306, 0.767, 5.685], [0.179, 10.134, 5.979], [7.635, 3.887, 15.26], [0.671, 2.4, 7.658], [9.918, 5.569, 12.719], [3.73, 6.478, 6.508], [7.495, 7.1, 5.482], [4.908, 1.037, 9.542], [7.357, 3.101, 6.123], [4.083, 5.332, 13.01], [5.255, 1.851, 20.044], [7.667, 7.15, 23.267], [1.3, 3.589, 19.616], [2.704, 3.682, 18.012], [8.815, 1.9, 23.695], [10.64, 3.751, 17.778], [9.141, 3.651, 21.882], [8.016, 7.003, 18.319], [2.617, 0.227, 17.957], [3.565, 5.396, 23.693], [1.168, 3.647, 21.689], [1.128, 8.899, 23.648], [1.649, 4.207, 16.355], [1.316, 0.167, 19.519], [8.816, 8.898, 23.695], [6.588, 3.526, 19.59], [6.416, 3.652, 21.682], [3.17, 1.59, 14.783], [3.797, 9.013, 17.991], [1.382, 6.94, 19.592], [7.668, 3.65, 23.269], [3.571, 8.903, 23.692], [6.375, 8.901, 23.636], [5.007, 8.902, 22.162], [10.477, 8.861, 20.034], [10.259, 8.9, 22.173], [3.57, 1.9, 23.691], [8.216, 4.19, 18.711], [3.887, 3.65, 21.874], [10.357, 0.132, 18.133], [2.443, 8.686, 19.438], [9.716, 8.559, 16.201], [3.891, 7.151, 21.882], [10.536, 7.248, 18.025], [5.006, 1.902, 22.162], [7.67, 0.149, 23.268], [1.126, 1.902, 23.65], [10.258, 1.901, 22.174], [2.42, 3.649, 23.272], [6.541, 0.122, 19.553], [8.769, 7.783, 12.344], [9.14, 7.153, 21.877], [6.37, 5.401, 23.639], [2.42, 7.15, 23.273], [6.417, 7.149, 21.68], [1.169, 7.153, 21.688], [5.559, 5.446, 19.993], [3.89, 0.153, 21.875], [5.278, 3.733, 18.112], [7.678, 1.775, 19.473], [2.425, 0.15, 23.274], [0.795, 3.424, 12.878], [6.433, 7.334, 19.551], [5.229, 10.509, 18.003], [3.557, 4.643, 15.517], [5.209, 8.926, 20.03], [1.123, 5.404, 23.64], [2.438, 1.901, 19.861], [8.813, 5.403, 23.692], [5.004, 5.4, 22.164], [4.026, 5.343, 18.422], [6.374, 1.903, 23.636], [2.744, 5.387, 19.978], [10.559, 5.376, 19.987], [9.244, 5.498, 17.603], [4.961, 7.173, 18.11], [9.143, 0.15, 21.882], [1.169, 0.149, 21.693], [6.418, 0.149, 21.682], [9.238, 8.879, 18.366], [10.254, 5.403, 22.168], [2.516, 3.746, 11.725], [7.872, 10.418, 17.571], [5.197, 10.254, 11.849], [7.746, 9.017, 19.764], [6.102, 4.065, 14.577], [1.585, 2.39, 15.576], [10.452, 2.009, 19.968], [3.947, 1.892, 18.301], [9.015, 9.7, 12.077], [7.088, 5.613, 11.485], [2.299, 6.231, 17.629], [0.312, 5.58, 15.861], [3.87, 2.956, 13.498], [8.011, 5.206, 16.093], [1.176, 7.511, 16.202], [6.442, 0.737, 16.126], [8.452, 9.622, 15.011], [9.186, 2.005, 18.049]]}, "run_times": ["melt and quench of 2 cells with the learned potential PET-MAD, 64 runs (162 atoms): 2,402 to 5,779 s each on 4 vCPUs (AMD EPYC, Intel Xeon).", "r²SCAN relaxation, 122 runs (162 atoms): 155 to 1,559 s each on 16 vCPUs (AMD EPYC, Intel Xeon).", "HSE06 single point, 3 runs (162 atoms): 502 to 911 s each on 16 vCPUs (AMD EPYC, Intel Xeon)."]}